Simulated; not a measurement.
{"formula": "DyZnPO", "space_group": "R-3m", "property": "orbital make-up of the electronic states", "method": {"name": "r²SCAN, with Löwdin's projections of the states", "program": "our DFT code", "known_error": "In our tests on 61 crystals, our DFT code and VASP agreed within 0.05 eV on a centre and 1 point on a share nine times in ten, but another choice of orbitals often changes a share by 10 to 60% of itself, and typically moves a centre by 0.1 eV, or by 0.3 for an early metal's d and 0.7 for a metal's p."}, "notes": ["Our DFT code projects the states on free atoms' orbitals, made orthogonal by Löwdin's method, and our own script averages over energy, so counts and shares are approximate.", "A shell's centre is the mean energy of the middle 80% of its filled states, over all its element's atoms, and its marks are the means around their 10% and 90% points. Its count includes its share of the bonds, so a formally empty shell has one too.", "What a shell has below the lowest energy that is counted, as in the 2s bands of N, O and F, is left out, so its count can be short.", "In our tests against measurement (in arXiv:1505.05245 and arXiv:2007.11150), r²SCAN put the d states of Zn and Cd 1.6 to 3.2 eV too high.", "Energies are from the valence-band top, and states are counted down to −12 eV, or −17 for Zn 3d. A shell may have gaps between its marks, so its centre is a mean and needn't be a level. Weight in a distant band can pull a mark far out, and the centre too.", "The shares of the highest filled and the lowest empty state are means over any states that are degenerate with them. Those within 0.3 eV can differ, since a flatter band nearby can outweigh that state.", "The rest of the states lies in shells that aren't named, such as most elements' outer s, or in no orbital, as between the atoms. At the lowest empty state it is so large that the named shells are a poor description. Most metals' empty p shells aren't projected on, so their neighbours' counts and shares take in part of that weight.", "The d shell of Dy is wide enough to take in part of the neighbours' states, so its weight in the filled states can be too high.", "The remaining notes are on the crystal's structure and ground state.", "Dy is calculated as trivalent, with its 4f electrons held in the core, so their moment and levels are left out. Its PAW file is pslibrary's, regenerated with an added f projector that was set by agreement with VASP.", "The gap in r²SCAN is typically 20 to 30% too narrow, by our tests."], "caution": "The crystal's structure or ground state is in some doubt; see the notes after the results.", "structure": {"cell": {"a": 3.869, "c": 30.236}, "sites": [["Dy", "6c", 0, 0, 0.1203], ["Zn", "6c", 0, 0, 0.3037], ["P", "6c", 0, 0, 0.3879], ["O", "6c", 0, 0, 0.1945]], "relaxed_in": "r²SCAN", "starting_structure": "a calculated one from the Materials Project"}, "values": {"filled_shells": {"Dy 5d": {"electrons_per_atom": 1.5, "centre_eV": -4.69, "lower_mark_eV": -7.8, "upper_mark_eV": -2.1}, "Zn 3d": {"electrons_per_atom": 10.0, "centre_eV": -7.5, "lower_mark_eV": -7.8, "upper_mark_eV": -6.9}, "P 3p": {"electrons_per_atom": 4.6, "centre_eV": -3.05, "lower_mark_eV": -6.5, "upper_mark_eV": -1.2}, "O 2p": {"electrons_per_atom": 4.9, "centre_eV": -4.54, "lower_mark_eV": -5.6, "upper_mark_eV": -3.2}}, "shares_within_0.3_eV_of_the_valence_band_top_percent": {"P 3p": 83, "Dy 5d": 6, "Zn 3d": 5, "O 2p": 3, "the rest": 3}, "shares_within_0.3_eV_of_the_conduction_band_bottom_percent": {"Dy 5d": 64, "O 2p": 7, "P 3p": 3, "the rest": 25}, "shares_of_the_highest_filled_state_percent": {"P 3p": 86, "Zn 3d": 6, "O 2p": 4, "Dy 5d": 3, "the rest": 2}, "shares_of_the_lowest_empty_state_percent": {"Dy 5d": 26, "O 2p": 4, "P 3p": 1, "the rest": 69}}, "ground_state": {"method": "r²SCAN", "program": "our DFT code", "energy_above_hull_meV_per_atom": 0, "magnetic_order_without_4f_moments": "none"}, "notes_on_the_results": {"notes": ["The remaining notes are on the crystal's structure and ground state.", "Learned potentials relaxed some other structures of this formula and put them higher, and DFT didn't calculate them, so one may still be lower."]}, "run_times": {"this_property": ["Our DFT code, r²SCAN single point with density of states (8 atoms, 8×8×8 k-mesh, 17×17×17 k-mesh for the density of states): 15 s on 16 vCPUs (AMD EPYC)."]}}